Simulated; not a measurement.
{"formula": "Cd3ZnCl8", "space_group": "R-3m", "property": "one free layer's structure and bands, and the energy to peel it off the crystal", "method": {"name": "r²SCAN+rVV10, with HSE06 for the gap that is marked so", "program": "dft", "known_error": "In our tests its exfoliation energies lay within the wide scatter of measurements for three crystals and 35% under the one measurement for a fourth, the gaps of 11 monolayers were on average a fifth narrower than tunnelling spectra give on a substrate (which itself narrows them), and the ionisation energies of three dichalcogenides were within 0.15 eV of the usual values on a substrate, so that with the narrow gaps their affinities came out 0.4 to 0.6 eV too large, while wide-gap BN's ionisation energy was 1.5 eV too small. Those tests were all without HSE06."}, "notes": ["The layer's values leave out spin–orbit coupling.", "The shortest contact between the crystal's layers is Cl–Cl.", "The layer was relaxed with about 14 Å of vacuum between its images, keeping its symmetry, and wasn't tested for distortions or unstable vibrations. Its cell is converged to about 0.3% by its stress, with any steps made between relaxations in fixed cells.", "The space group and the ground state are the bulk crystal's, as are the sizes of the errors in the later notes, though their warnings about the method hold for the layer too.", "The remaining notes are on the crystal's structure and ground state.", "The gap of a halide in r²SCAN+rVV10 is typically 25 to 35% too narrow, by our tests."], "caution": "Some of these results are doubtful; see the notes after them.", "values": {"exfoliation_energy_meV_per_Å2": 12.2, "exfoliation_energy_meV_per_atom": 50, "layer_band_gap_eV": 4.75, "layer_gap_is_direct": true, "layer_valence_top_at": "Γ", "layer_conduction_bottom_at": "Γ", "layer_band_gap_hse06_eV": 5.52, "layer_ionisation_energy_eV": 8.28, "layer_electron_affinity_eV": 3.53, "layer_magnetic_order": "none", "layer_thickness_between_outermost_nuclei_Å": 2.94, "layer_strain_when_freed_percent": -0.2, "layer_spacing_in_the_crystal_Å": 5.83, "shortest_contact_between_layers_Å": 3.62}, "structure": {"free_layer": {"layer_group_in_its_standard_setting": "p-3m1", "cell": {"a": 7.507, "b": 7.507, "gamma": 120.0}, "columns": ["element", "x", "y", "height_Å"], "atoms": [["Cd", 0.0, 0.5, 0.0], ["Cd", 0.5, 0.0, 0.0], ["Cd", 0.5, 0.5, 0.0], ["Zn", 0.0, 0.0, 0.0], ["Cl", 0.3333, 0.6667, -1.471], ["Cl", 0.3152, 0.1576, -1.409], ["Cl", 0.8424, 0.1576, -1.409], ["Cl", 0.8424, 0.6848, -1.409], ["Cl", 0.1576, 0.3152, 1.409], ["Cl", 0.1576, 0.8424, 1.409], ["Cl", 0.6848, 0.8424, 1.409], ["Cl", 0.6667, 0.3333, 1.471]], "relaxed_in": "r²SCAN+rVV10"}, "bulk_crystal": {"cell": {"a": 7.523, "c": 17.482}, "sites": [["Cd", "9d", 0.5, 0, 0.5], ["Zn", "3b", 0, 0, 0.5], ["Cl", "6c", 0, 0, 0.2495], ["Cl", "18h", 0.1576, 0.8424, 0.5803]], "relaxed_in": "r²SCAN+rVV10", "starting_structure": "a calculated one from the Alexandria database"}}, "ground_state": {"method": "r²SCAN+rVV10", "program": "dft", "energy_above_hull_meV_per_atom": 13, "magnetic_order": "none"}, "notes_on_the_results": {"notes": ["Where the edges lie is less sure than the gap, since other valleys may come close.", "In HSE06, by the DFT code, at the same positions and without spin–orbit coupling, the layer's gap is 5.52 eV, direct or nearly so. The crystal's gap in HSE06 is 5.05 eV."]}, "run_times": {"this_property": ["r²SCAN+rVV10 single point, 8 runs (12 atoms): from 6 s to 23 s (both of those: 45 k-points) on 4 vCPUs, summing to 2.2 min.", "r²SCAN+rVV10 relaxation in a fixed cell, 3 runs (12 atoms, 9 k-points, cell with vacuum): from 7 s (3 steps) to 25 s (4 steps) on 4 vCPUs, summing to 40 s.", "r²SCAN+rVV10 single point with band energies, 2 runs (12 atoms, 9 k-points, cell with vacuum): 18 s (bands at 7 k-points) and 31 s (bands at 14 k-points) on 4 vCPUs (Intel Xeon).", "HSE06 single point with band energies, 2 runs (12 atoms): 16 s (9 k-points, bands at 1 k-point, cell with vacuum) and 22 s (3×3×3 k-mesh, bands at 3 k-points) on 16 vCPUs (Intel Xeon).", "Together these used 25 vCPU-minutes."]}}